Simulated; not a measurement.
{"formula": "Na2FeGeCl6", "space_group": "P1", "property": "effective masses", "method": {"name": "r²SCAN+U without spin–orbit coupling or phonons, as the bare bands' conductivity masses, averaged over each edge's carriers at 300 K", "program": "The DFT code and BoltzTraP2 26.3.1"}, "notes": ["A carrier's mass is the harmonic mean over directions.", "The distance to the next band is the least at one k-point, among the states within 0.1 eV of the edge.", "The moments are held in their order, which a real crystal may have lost at 300 K. Another order, even of nearly the same energy, can halve or double a heavy mass.", "These masses can depend strongly on the U, and with the same U two codes differed by a quarter in one of our tests. Real carriers in such a crystal may hop as small polarons, which are left out.", "The remaining notes are on the crystal's structure and ground state.", "In our tests on five chlorides and bromides, the gap in r²SCAN with a U was up to 1.5 eV too narrow.", "r²SCAN+U can choose the wrong magnetic order, or give one to a crystal that really has none.", "With a U, an order of the d orbitals can distort a crystal far more than it really does."], "caution": "Some of these results are doubtful; see the notes after them.", "values": {"electron_mass_mₑ": 5.8, "electron_masses_by_direction_mₑ": {"at 25° from [1−11]": 3.8, "at 13° from b": 6.8, "at 15° from the normal to the bc plane": 8.8}, "electron_density_of_states_mass_mₑ": 6.4, "effective_density_of_conduction_states_at_300_K_per_cm3": 4.1e+20, "distance_to_the_next_conduction_band_of_its_spin_eV": 0.03, "hole_mass_mₑ": 5.5, "hole_masses_by_direction_mₑ": {"at 5° from b": 3.5, "at 5° from [10−1]": 4.4, "at 4° from [1−11]": 46}, "hole_density_of_states_mass_mₑ": 5.8, "effective_density_of_valence_states_at_300_K_per_cm3": 3.5e+20, "distance_to_the_next_valence_band_of_its_spin_eV": 0.12}, "structure": {"cell": {"a": 6.698, "b": 6.762, "c": 7.122, "alpha": 62.04, "beta": 62.84, "gamma": 60.46}, "sites": [["Na", "1a", 0, 0, 0], ["Na", "1a", 0.4965, 0.486, 0.5224], ["Fe", "1a", 0.7898, 0.797, 0.6145], ["Ge", "1a", 0.289, 0.295, 0.1261], ["Cl", "1a", 0.0525, 0.6889, 0.8192], ["Cl", "1a", 0.1669, 0.5665, 0.34], ["Cl", "1a", 0.4331, 0.0529, 0.8227], ["Cl", "1a", 0.5768, 0.9138, 0.3441], ["Cl", "1a", 0.684, 0.4346, 0.8299], ["Cl", "1a", 0.9206, 0.1673, 0.3412]], "relaxed_in": "r²SCAN+U (U = 2.5 eV on Fe)", "starting_structure": "a calculated one from the Alexandria database"}, "ground_state": {"method": "r²SCAN+U", "program": "dft", "energy_above_hull_meV_per_atom": 50, "magnetic_order": "antiferromagnetic"}, "notes_on_the_results": {"notes": ["The magnetic cell is twice as large as the crystal's primitive cell. That folds the bands, so the next band can be the same one, brought from another wavevector.", "The remaining notes are on the crystal's structure and ground state.", "The crystal's relaxation began in space group R3 with 10 atoms in the primitive cell, and didn't keep that symmetry."], "on_the_method": {"known_error": "We have no test on magnets or on bands as narrow as its electrons' and holes', whose masses depend strongly on the functional and the U, and whose real carriers often hop as small polarons."}}, "run_times": {"this_property": ["r²SCAN+U single point with band energies, 6 runs (20 atoms, 108 k-points, spin-polarised): from 62 s (bands at 21 k-points) to 3.3 min (bands at 320 k-points) on 16 vCPUs (Intel Xeon), summing to 15 min.", "BoltzTraP2, band interpolation and Boltzmann transport (20 atoms, 12 bands, 329 irreducible k-points): 6 s on 4 vCPUs (Intel Xeon).", "Together these used 3.9 vCPU-hours."]}}